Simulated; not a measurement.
{"formula": "SrP3", "space_group": "C2/m", "property": "Seebeck coefficient against doping and temperature", "of": {"carriers": "holes"}, "method": {"name": "Boltzmann equation at a constant relaxation time, on HSE06's bands with spin–orbit coupling, as our own script fitted them to its levels and r²SCAN's", "program": "The DFT code and BoltzTraP2 26.3.1", "known_error": "In our tests on five undoped semimetals at 300 K, it had the wrong sign in two, and missed the measured coefficients by 8 to 79 μV/K, while it gave another, Fe₂VAl, a false gap of about 1 eV. In later tests with the DFT code on ScAs and WSi₂, whose bands overlap by over 1 eV, it had the right signs, and missed their small coefficients by up to 7 μV/K. In our tests on 16 doped crystals with gaps under 1 eV in r²SCAN, it missed 66 measured coefficients by 20 μV/K in the median, and nine in ten by under 70."}, "notes": ["BoltzTraP2 interpolated the bands from 503 k-points that symmetry leaves distinct, and misses further points near the edges by about 1 meV.", "The undoped values hang on the gap, and the coefficient above all on the assumption that electrons and holes have the same relaxation time. At 300 K they hold only for a perfect crystal, since a real one's defects can outnumber so few carriers.", "Each mass is that of one parabolic band with as many holes and the same conductivity or Seebeck coefficient. Those are of the holes alone, and count the undoped crystal's own among them.", "While one sign of carrier conducts, the coefficient depends on how the relaxation time changes with energy, and not on its length. The second set of values has scattering in proportion to the density of states, which in doped crystals missed measurements by more, nearly always falling short, and sometimes had the wrong sign.", "Doping only moves the Fermi level in the static crystal's bands, which is crude at 10²¹ per cm³. Phonon drag and polarons are left out, and whether the crystal can be so doped or so heated isn't calculated.", "The remaining notes are on the crystal's structure and ground state.", "The measured crystal that matches it was made under high pressure, and may be only metastable at normal pressure."], "caution": "Some of these results are doubtful; see the notes after them.", "values": {"net_doping_per_cm3": [1e+18, 1e+19, 1e+20, 1e+21], "seebeck_coefficient_microvolt_per_K": {"300 K": [407, 221, 91, 15], "600 K": [225, 320, 156, 31], "900 K": [15, 251, 197, 48]}, "seebeck_coefficient_with_scattering_by_density_of_states_microvolt_per_K": {"300 K": [334, 154, 35, 7], "600 K": [-134, 218, 95, 16], "900 K": [-171, -14, 133, 26]}, "seebeck_coefficient_by_axis_microvolt_per_K": {"best conducting": {"300 K": [404, 218, 90, 14], "600 K": [352, 322, 154, 29], "900 K": [183, 315, 196, 44]}, "second": {"300 K": [420, 232, 97, 18], "600 K": [153, 329, 164, 38], "900 K": [-91, 234, 207, 57]}, "third": {"300 K": [390, 204, 62, 16], "600 K": [-300, 215, 117, 34], "900 K": [-247, -242, 132, 56]}}, "conductivity_over_relaxation_time_1e18_per_ohm_m_s": {"300 K": [0.098, 0.94, 7.9, 51], "600 K": [0.15, 0.82, 7.4, 50], "900 K": [0.69, 0.97, 6.8, 48]}, "conductivity_over_relaxation_time_by_axis_1e18_per_ohm_m_s": {"best conducting": {"300 K": [0.22, 2.1, 17, 110], "600 K": [0.29, 1.8, 16, 100], "900 K": [1.0, 1.9, 15, 100]}, "second": {"300 K": [0.062, 0.61, 5.7, 44], "600 K": [0.12, 0.58, 5.4, 43], "900 K": [0.61, 0.74, 5.2, 42]}, "third": {"300 K": [0.0096, 0.09, 0.56, 1.8], "600 K": [0.053, 0.07, 0.47, 1.8], "900 K": [0.42, 0.22, 0.41, 1.9]}}, "undoped_seebeck_coefficient_microvolt_per_K": {"300 K": -90, "600 K": -36, "900 K": -26}, "undoped_seebeck_coefficient_with_scattering_by_density_of_states_microvolt_per_K": {"300 K": -441, "600 K": -250, "900 K": -178}, "undoped_seebeck_coefficient_by_axis_microvolt_per_K": {"best conducting": {"300 K": 144, "600 K": 160, "900 K": 146}, "second": {"300 K": -295, "600 K": -191, "900 K": -149}, "third": {"300 K": -482, "600 K": -278, "900 K": -226}}, "undoped_conductivity_over_relaxation_time_1e18_per_ohm_m_s": {"300 K": 0.0024, "600 K": 0.14, "900 K": 0.7}, "undoped_conductivity_over_relaxation_time_by_axis_1e18_per_ohm_m_s": {"best conducting": {"300 K": 0.004, "600 K": 0.21, "900 K": 1.0}, "second": {"300 K": 0.002, "600 K": 0.13, "900 K": 0.64}, "third": {"300 K": 0.0013, "600 K": 0.086, "900 K": 0.46}}, "undoped_carriers_of_each_sign_per_cm3": {"300 K": 9400000000000000.0, "600 K": 6.5e+17, "900 K": 3.8e+18}, "fermi_level_below_the_valence_band_top_eV": {"300 K": [-0.05, 0.01, 0.13, 0.47], "600 K": [-0.16, -0.05, 0.1, 0.46], "900 K": [-0.21, -0.13, 0.06, 0.46]}, "conductivity_mass_in_electron_masses": {"300 K": [0.29, 0.3, 0.36, 0.56], "600 K": [0.34, 0.35, 0.38, 0.57], "900 K": [0.39, 0.39, 0.41, 0.58]}, "seebeck_mass_in_electron_masses": {"300 K": [0.51, 0.53, 0.69, 0.51], "600 K": [0.62, 0.63, 0.7, 0.52], "900 K": [0.66, 0.66, 0.68, 0.53]}, "highest_power_factor_over_relaxation_time_1e10_W_per_m_K2_s": {"300 K": 6.6, "600 K": 18, "900 K": 28}, "doping_at_that_power_factor_per_cm3": {"300 K": 1e+20, "600 K": 1e+20, "900 K": 2e+20}, "seebeck_coefficient_at_that_power_factor_microvolt_per_K": {"300 K": 80, "600 K": 137, "900 K": 156}, "with_a_coefficient_of_at_least_100_microvolt_per_K": {"highest_power_factor_over_relaxation_time_1e10_W_per_m_K2_s": {"300 K": 6.3}, "doping_at_that_power_factor_per_cm3": {"300 K": 8e+19}, "seebeck_coefficient_at_that_power_factor_microvolt_per_K": {"300 K": 101}}, "gap_of_these_bands_eV": 0.31}, "structure": {"cell": {"a": 9.199, "b": 7.343, "c": 5.747, "beta": 113.31}, "sites": [["Sr", "4i", 0.1624, 0, 0.3546], ["P", "4i", 0.4874, 0, 0.1884], ["P", "8j", 0.1406, 0.2463, 0.8215]], "relaxed_in": "r²SCAN", "starting_structure": "a measured one from the Crystallography Open Database"}, "ground_state": {"method": "r²SCAN", "program": "dft", "energy_above_hull_meV_per_atom": 0, "magnetic_order": "none"}, "notes_on_the_results": {"notes": ["The bands are r²SCAN's, corrected by a fit to HSE06's own levels at 102 k-points. Near the edges the fit misses a point that is left out of it by about 6 meV, on average.", "The bands have a gap of 0.31 eV, against next to no gap or overlap in r²SCAN with spin–orbit coupling.", "Within 0.3 eV of their top, the valence bands have maxima at the zone-boundary point k = (0, 0, 0.5) (one valley). Here k is in the reciprocal axes of the conventional cell. Valleys with a barrier of under 15 meV between them count as one.", "If the real crystal has a gap, even HSE06 may leave it too narrow or closed, since the structure was relaxed without one, which can move the bonds that set it.", "The undoped crystal's own electrons and holes change the coefficient by 10 μV/K or more up to 10¹⁸ per cm³ at 600 K and up to 10¹⁹ at 900 K, and the second set's often at heavier doping and lower temperature too. Those values hang on the gap, and on giving electrons and holes the same relaxation time.", "The values without an axis are for grains of all orientations side by side. In so low a symmetry the axes are the conductivity's principal ones, which are found anew at each doping and temperature. It can conduct under 5% as well along the third as it does at best, so the coefficient there is of little use, and a few carriers of the other sign can set it.", "The highest power factor is sought among the dopings of 10¹⁷ to 10²¹ per cm³ that give the coefficient the carriers' own sign, and leave the Fermi level within 0.5 eV of the gap. At 300 K its coefficient is under 100 μV/K in size, so the carriers' own conduction of heat would leave a poor thermoelectric.", "The remaining notes are on the crystal's structure and ground state.", "The ground state's bands, in r²SCAN, touch or overlap only slightly, and that functional can close a real gap."]}, "run_times": {"this_property": ["r²SCAN+SOC single point with band energies, 6 runs (8 atoms, 5×5×5 k-mesh): from 7 s (bands at 5 k-points) to 33 s (bands at 215 k-points) on 16 vCPUs (AMD EPYC), summing to 1.7 min.", "Gaussian-process model of a hybrid's correction to the bands, 5 runs: 1 to 2 s each on 4 vCPUs (Intel Xeon), summing to 6 s.", "HSE06+SOC single point with band energies, 4 runs (8 atoms, 36 k-points, light settings): from 74 s to 87 s (both of those: bands at 20 k-points) on 16 vCPUs (AMD EPYC), summing to 5.3 min.", "BoltzTraP2, band interpolation and Boltzmann transport (8 atoms, 4 bands, 503 irreducible k-points): 23 s on 4 vCPUs (Intel Xeon).", "BoltzTraP2, band interpolation and search for valleys (8 atoms, 4 bands, 503 irreducible k-points): 19 s on 4 vCPUs (Intel Xeon).", "Together these used 1.9 vCPU-hours."]}}